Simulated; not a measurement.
{"formula": "PbSnTe2", "space_group": "P4/mmm", "property": "lattice thermal conductivity", "of": {"temperature_K": 300}, "method": {"name": "harmonic phonons by finite displacements in r²SCAN+rVV10", "program": "Our DFT code for the forces and phonopy 4.13 for the interpolation, with our own scripts for the force constants and sums", "known_error": "In our tests of r²SCAN, 11 of 136 crystals with a measured structure had an imaginary mode, and in 7 crystals whose lowest mode was at 20i to 73i cm⁻¹, VASP's lay within 9 cm⁻¹ of it."}, "notes": ["The vibrations are calculated without spin–orbit coupling, which can shift them with such heavy atoms.", "The remaining notes are on the crystal's structure and ground state.", "Without spin–orbit coupling, the gap in r²SCAN+rVV10 of a compound of Pb, Bi or Po can be far wider than the real one, as it is in PbTe and Bi₂Te₃.", "With spin–orbit coupling a gap in r²SCAN+rVV10 is usually too narrow, so it needn't be nearer the real one than the gap without."], "caution": "Some of these results are doubtful; see the notes after them.", "structure": {"cell": {"a": 4.537, "c": 6.414}, "sites": [["Pb", "1a", 0, 0, 0], ["Sn", "1d", 0.5, 0.5, 0.5], ["Te", "1b", 0, 0, 0.5], ["Te", "1c", 0.5, 0.5, 0]], "relaxed_in": "r²SCAN+rVV10", "starting_structure": "an ordered model of a disordered alloy, made by putting other elements into a structure from the Materials Project or the Crystallography Open Database and relaxing it with the learned potential PET-OMat"}, "values": {"conductivity_W_per_m_K": null}, "ground_state": {"method": "r²SCAN+rVV10", "program": "our DFT code", "energy_above_hull_meV_per_atom": 8, "magnetic_order": "none"}, "notes_on_the_results": {"notes": ["No conductivity was calculated, since the Boltzmann equation needs every phonon to be real.", "With so small a gap the electrons are smeared by 0.15 eV, as a metal's are, which can put some of them across it.", "There are imaginary modes at 2 of the 7 wavevectors that were calculated. The lowest calculated mode is 41i cm⁻¹ at Γ. It has 49% of its kinetic energy on Te and 48% on Sn, and moves the atoms mostly along c. So the crystal would distort at 0 K, unless zero-point motion prevents it. Heat can make such a structure stable, which harmonic phonons can't show."]}, "run_times": {"this_property": ["Our DFT code, r²SCAN+rVV10 single point (4 atoms, 1,200 k-points): 18 s on 4 vCPUs (AMD EPYC).", "Our DFT code, r²SCAN+rVV10 single point, 22 runs: from 15 s (8 atoms, 600 k-points) to 95 s (16 atoms, 300 k-points) on 16 vCPUs (AMD EPYC), summing to 13 min.", "phonopy, phonon spectrum and thermal properties from given force constants (4 atoms): 1 s on 4 vCPUs (AMD EPYC).", "phonopy, phonon density of states from given force constants (4 atoms): 1 s on 4 vCPUs (AMD EPYC).", "Together these used 3.4 vCPU-hours."]}}